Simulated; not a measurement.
{"formula": "KThSb2Se6", "space_group": "P2_1/c", "property": "effective masses", "method": {"name": "r²SCAN+rVV10 without spin–orbit coupling or phonons, as the bare bands' conductivity masses, averaged over each edge's carriers at 300 K", "program": "The DFT code and BoltzTraP2 26.3.1", "known_error": "We have no test on the bands of thorium, whose masses depend strongly on the functional."}, "notes": ["A carrier's mass is the harmonic mean over directions.", "The distance to the next band is the least at one k-point, among the states within 0.1 eV of the edge.", "In reality an actinide's 5f bands are much changed by spin–orbit coupling and by correlation, which are left out, so the figures for any edge that is made of them are only a rough guide.", "Coordinates of k are in the reciprocal axes of the conventional cell.", "The remaining notes are on the crystal's structure and ground state.", "Without spin–orbit coupling, a narrow gap in r²SCAN+rVV10 of a compound of Sb, Te, Hg or Tl can be too wide as well as too narrow."], "structure": {"cell": {"a": 4.276, "b": 15.122, "c": 17.005, "beta": 92.5}, "sites": [["K", "4e", 0.2363, 0.2135, 0.327], ["Th", "4e", 0.1993, 0.129, 0.5914], ["Sb", "4e", 0.2252, 0.6259, 0.4744], ["Sb", "4e", 0.2504, 0.5247, 0.7026], ["Se", "4e", 0.1636, 0.5319, 0.1988], ["Se", "4e", 0.18, 0.0831, 0.9079], ["Se", "4e", 0.2287, 0.1708, 0.1274], ["Se", "4e", 0.2877, 0.6725, 0.7873], ["Se", "4e", 0.2881, 0.7067, 0.0171], ["Se", "4e", 0.32, 0.014, 0.4409]], "relaxed_in": "r²SCAN+rVV10", "starting_structure": "a calculated one from the Materials Project"}, "values": {"electron_mass_mₑ": 0.5, "electron_masses_by_direction_mₑ": {"at 14° from the normal to the bc plane": 0.19, "at 14° from c": 1.3, "along b": 11}, "electron_density_of_states_mass_mₑ": 1.8, "effective_density_of_conduction_states_at_300_K_per_cm3": 6e+19, "conduction_bottom_at": "zone-boundary point k = (0, 0.5, 0.5)", "distance_to_the_next_conduction_band_eV": 0.0, "hole_mass_mₑ": 0.76, "hole_masses_by_direction_mₑ": {"at 25° from [10−1]": 0.4, "at 37° from [101]": 1.0, "along b": 2.1}, "hole_density_of_states_mass_mₑ": 1.2, "effective_density_of_valence_states_at_300_K_per_cm3": 3.4e+19, "valence_top_at": "near k = (0.46, 0.04, −0.17)", "distance_to_the_next_valence_band_eV": 0.0}, "ground_state": {"method": "r²SCAN+rVV10", "program": "dft", "energy_above_hull_meV_per_atom": 0, "magnetic_order": "none"}, "run_times": {"this_property": ["r²SCAN+rVV10 single point with band energies, 7 runs (40 atoms, 24 k-points): from 25 s (bands at 23 k-points) to 8.2 min (bands at 320 k-points) on 16 vCPUs, summing to 28 min.", "BoltzTraP2, band interpolation and Boltzmann transport (40 atoms, 9 bands, 654 irreducible k-points): 9 s on 4 vCPUs (AMD EPYC).", "Together these used 7.4 vCPU-hours."]}}